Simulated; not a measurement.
{"formula": "PaCu2Sn", "space_group": "P6_3/mmc", "property": "orbital make-up of the electronic states", "method": {"name": "r²SCAN, with Löwdin's projections of the states", "program": "our DFT code", "known_error": "In our tests on 61 crystals, our DFT code and VASP agreed within 0.05 eV on a centre and 1 point on a share nine times in ten, but another choice of orbitals often changes a share by 10 to 60% of itself, and typically moves a centre by 0.1 eV, or by 0.3 for an early metal's d and 0.7 for a metal's p."}, "notes": ["Our DFT code projects the states on free atoms' orbitals, made orthogonal by Löwdin's method, and our own script averages over energy, so counts and shares are approximate.", "A shell's centre is the mean energy of the middle 80% of its filled states, over all its element's atoms, and its marks are the means around their 10% and 90% points. Its count includes its share of the bonds, so a formally empty shell has one too.", "Energies are from the Fermi level, and states are counted down to −12 eV, or −17 for Pa 6d, Sn 5s and Sn 5p. A shell may have gaps between its marks, so its centre is a mean and needn't be a level. Weight in a distant band can pull a mark far out, and the centre too.", "In reality the 5f states of Pa are much changed by spin–orbit coupling and by correlation, which are left out, so their figures are only a rough guide.", "Densities of states are of both spins, and are converged to about 5%, except beside narrow peaks and in dips. Those at the Fermi level are averaged over about 0.1 eV, so beside a steep edge they take in its tail.", "The rest of the states lies in shells that aren't named, such as most elements' outer s, or in no orbital, as between the atoms. Most metals' empty p shells aren't projected on, so their neighbours' counts and shares take in part of that weight.", "The d shell of Pa is wide enough to take in part of the neighbours' states, so its weight in the filled states and at the Fermi level can be too high.", "These states are calculated without spin–orbit coupling, which would split Sn 5p.", "The remaining notes are on the crystal's structure and ground state.", "Few compounds of Pa have been made, so a missing competing phase is likelier than usual.", "A partly filled 5f shell has several states in r²SCAN, and a calculation can end in one that is up to 0.1 eV per atom above the lowest, with another gap and another ranking of the magnetic orders. In our tests, r²SCAN's volumes for metals with moments on uranium, plutonium or americium ran from 6% too small to 15% too large.", "The ground state's moments on protactinium are the spins alone, without the orbital moments that spin–orbit coupling brings. The real moments on protactinium, and their order, may be quite different, and in many such metals they vanish.", "DFT can miss strong correlation in the 5f bands of protactinium, so the real states at the Fermi level may be quite different.", "r²SCAN can give a metal moments that are too large, or that the real one lacks, and can choose the wrong order."], "structure": {"cell": {"a": 4.464, "c": 8.719}, "sites": [["Pa", "2c", "1/3", "2/3", 0.25], ["Cu", "4f", "1/3", "2/3", 0.6028], ["Sn", "2a", 0, 0, 0]], "relaxed_in": "r²SCAN", "starting_structure": "a calculated one from the Alexandria database"}, "values": {"filled_shells": {"Pa 6d": {"electrons_per_atom": 3.4, "centre_eV": -3.03, "lower_mark_eV": -6.9, "upper_mark_eV": -0.9}, "Pa 5f": {"electrons_per_atom": 1.7, "centre_eV": -1.02, "lower_mark_eV": -3.9, "upper_mark_eV": -0.1}, "Cu 3d": {"electrons_per_atom": 9.6, "centre_eV": -3.74, "lower_mark_eV": -4.5, "upper_mark_eV": -2.8}, "Sn 5s": {"electrons_per_atom": 1.3, "centre_eV": -8.06, "lower_mark_eV": -9.3, "upper_mark_eV": -3.4}, "Sn 5p": {"electrons_per_atom": 3.0, "centre_eV": -3.04, "lower_mark_eV": -5.6, "upper_mark_eV": -1.0}}, "states_at_the_fermi_level_per_eV_per_atom": null, "mean_states_per_eV_per_atom_in_ranges_from_the_fermi_level": {"−1.5 to 0 eV": 0.63, "−0.3 to 0 eV": 0.76, "0 to 0.3 eV": 0.39, "0 to 1.5 eV": 1.83}, "shares_at_the_fermi_level_percent": {"Pa 5f": 79, "Pa 6d": 10, "Sn 5p": 4, "Cu 3d": 3, "Sn 5s": 1, "the rest": 5}, "states_at_the_fermi_level_per_eV_per_atom_of_its_element": null}, "ground_state": {"method": "r²SCAN", "program": "our DFT code", "energy_above_hull_meV_per_atom": 0, "magnetic_order": "antiferromagnetic"}, "notes_on_the_results": {"notes": ["No value is given for the states at the Fermi level, since the states vary too steeply with energy there for an average to describe them.", "Within 1.5 eV of the Fermi level the density of states, per eV and atom and averaged over about 0.1 eV, is highest (3.37) at +1.25 eV. Within 1.5 eV of the Fermi level it is lowest (0.18) at −0.45 eV.", "The remaining notes are on the crystal's structure and ground state.", "Spin–orbit coupling takes the ground state's largest spin moment from 0.69 to 0.43 μB."]}, "run_times": {"this_property": ["Our DFT code, r²SCAN single point with density of states (8 atoms, 324 k-points, 2,312-point k-mesh for the density of states, spin-polarised): 55 s on 16 vCPUs (Intel Xeon)."]}}